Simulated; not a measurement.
{"formula": "CsHoZnTe3", "space_group": "Cmcm", "property": "relaxed structure and ground state", "method": {"name": "BEEF-vdW", "program": "VASP 6.6.1", "in_general": "The crystal is relaxed with density functional theory in VASP, a plane-wave PAW code, using BEEF-vdW, a nonlocal van der Waals functional that was trained on molecules, solids and surfaces, with spin. DFT starts from a learned potential's guess (PET-MAD or PET-OMat) where that lies near the starting structure, and from the starting structure too where the guess goes far. A few collinear magnetic orders are tried wherever a moment survives, and the relaxation keeps the starting symmetry unless such an order lowers it. All this is at 0 K, for perfectly ordered crystals, without zero-point energy, spin–orbit coupling or a Hubbard U. VASP gives the energies, forces and stresses, and our own optimiser moves the atoms and the cell, with the stress corrected for the finite cutoff.", "caveats": ["Holding 4f in the core can leave false steps in formation energy against La and Lu, which keep it in the valence. We haven't measured them in BEEF-vdW. A frozen 4f shell overstates the lanthanides' contraction. In our r²SCAN tests against measured cells, insulators' volumes were typically 2% too large with Pr or Nd and 1 to 2% too small with Dy to Tm, against 0.5% too large with Y, La or Lu.", "Spin–orbit coupling, which is left out, may narrow this gap. In our tests on 257 tellurides, pooled over methods from PBE and r²SCAN to hybrids and G₀W₀, it took 0.2 eV off the gap in the median, and up to 0.6.", "Our PAW files hold the 4f electrons of Ho in the core, as those of a trivalent ion, so its 4f moments and levels are left out unless a method treats that shell by name."]}, "notes": ["Ho is calculated as trivalent, with its 4f electrons held in the core, so their moment and levels are left out.", "Holding 4f in the core can leave false steps in formation energy against La and Lu, which keep it in the valence. We haven't measured them in BEEF-vdW. A frozen 4f shell overstates the lanthanides' contraction. In our r²SCAN tests against measured cells, insulators' volumes were typically 2% too large with Pr or Nd and 1 to 2% too small with Dy to Tm, against 0.5% too large with Y, La or Lu."], "values": {"volume_Å3_per_atom": 38.07, "density_g_per_cm3": 5.42, "formation_energy_eV_per_atom": -1.113, "band_gap_eV": 1.46, "least_direct_gap_eV": 1.46, "magnetic_order_without_4f_moments": "none"}, "structure": {"cell": {"a": 4.46, "b": 17.403, "c": 11.773}, "sites": [["Cs", "4c", 0, 0.2535, 0.25], ["Ho", "4a", 0, 0, 0], ["Zn", "4c", 0, 0.5377, 0.25], ["Te", "4c", 0, 0.9412, 0.25], ["Te", "8f", 0, 0.3817, 0.5564]], "relaxed_in": "BEEF-vdW", "starting_structure": "a measured one from the Crystallography Open Database", "before_relaxation": {"space_group": "Cmcm", "cell": {"a": 4.376, "b": 16.721, "c": 11.582}, "sites": [["Cs", "4c", 0, 0.2555, 0.25], ["Ho", "4a", 0, 0, 0], ["Zn", "4c", 0, 0.5397, 0.25], ["Te", "4c", 0, 0.9411, 0.25], ["Te", "8f", 0, 0.3776, 0.556]]}}, "measured": ["Measured at 153 K: a = 4.376 Å, b = 16.721 Å and c = 11.582 Å (Yao et al., Inorganic Chemistry, 2004; COD 4312035). The relaxed volume is 7.8% larger. In the measured cell, the relaxed fractional coordinates put every atom within 0.07 Å of its measured place."], "notes_on_the_results": {"notes": ["Relaxed CsHoZnTe₃: space group Cmcm, 12 atoms in the primitive cell, 38.07 Å³ per atom, 5.42 g/cm³", "Neighbours: Cs has 8 Te (6 at 3.96 and 2 at 4.24 Å). Ho has 6 Te (4 at 3.11 and 2 at 3.12 Å) [HoTe₆ octahedron]. Zn has 4 Te (2 at 2.68 and 2 at 2.79 Å) [ZnTe₄ tetrahedron, angles 106 to 117°]. Te1 has 2 Zn at 2.79 Å (106° apart), 2 Ho at 3.12 Å and 2 Cs at 3.96 Å. Te2 has 1 Zn at 2.68 Å, 2 Ho at 3.11 Å and 3 Cs (2 at 3.96 and 1 at 4.24 Å). The shortest Ho–Zn distance is 3.75 Å.", "Formation energy: −1.113 eV per atom, from bcc Cs (space group Im-3m), hcp Ho (space group P6_3/mmc), hcp Zn (space group P6_3/mmc) and trigonal Te (space group P3_121).", "Magnetism: no moments survive from a start with parallel spins. Ho's 4f moment is left out, since its 4f electrons are held in the core.", "Band gap (BEEF-vdW): 1.46 eV, direct, at Γ. Spin–orbit coupling, which is left out, may narrow this gap. In our tests on 257 tellurides, pooled over methods from PBE and r²SCAN to hybrids and G₀W₀, it took 0.2 eV off the gap in the median, and up to 0.6."]}, "run_times": {"this_calculation": ["VASP, BEEF-vdW single point (12 atoms, 12 k-points, spin-polarised, light settings): 75 s on 16 vCPUs (AMD EPYC).", "The learned potential PET-OMat, finite-difference Hessian to precondition DFT's relaxation, 2 runs (12 atoms): 8 s each on 4 vCPUs (AMD EPYC).", "VASP, BEEF-vdW relaxation, 2 runs (12 atoms): 3.7 min (12 k-points, 4 steps) and 4.4 min (81 k-points, 3 steps) on 16 vCPUs.", "VASP, BEEF-vdW single point with band energies (12 atoms, 24 k-points, bands at 52 k-points): 2.5 min on 16 vCPUs (AMD EPYC).", "Together these used 3.2 vCPU-hours."]}}